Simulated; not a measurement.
{"formula": "MnIrO6", "space_group": "C2", "property": "magnetic ordering temperature, exchange couplings and magnons", "method": {"name": "r²SCAN linear response, with a classical Monte Carlo", "program": "The DFT code and UppASD 6.0.2"}, "notes": ["These values belong to the calculated collinear order, which may well not be the real one, and another order would have others.", "The spins are turned slightly, with all the electrons free to relax, and the energy is mapped on E = −Σ J e·e over pairs of unit vectors, so a positive J favours parallel spins.", "The model leaves out anisotropy, which can hold a collinear order against a small gain.", "The Curie–Weiss temperature is much rougher than an ordering temperature, and can have the wrong sign where couplings compete.", "A coupling's neighbours are the number of such pairs that an atom of its first site has, on average.", "An element's sites are numbered as they come in the structure.", "The values leave out spin–orbit coupling.", "The remaining notes are on the crystal's structure and ground state.", "Without a U, the gap in r²SCAN+rVV10 of a compound with moments on an open d shell can be several times too narrow.", "r²SCAN+rVV10 can choose the wrong magnetic order, or give one to a crystal that really has none."], "caution": "Some of these results are doubtful; see the notes after them.", "values": {"neel_temperature_K": null, "mean_field_temperature_K": null, "curie_weiss_temperature_K": -440, "model_keeps_the_order": false, "magnon_bandwidth_meV": null, "mean_spins_with_what_they_induce_μB": {"Mn": 2.37, "Ir": 0.81}, "chief_couplings": [{"pair": "Mn–Ir", "distance_Å": 2.88, "neighbours": 1, "spins": "parallel", "J_meV": 10.5}, {"pair": "Mn–Ir", "distance_Å": 2.9, "neighbours": 2, "spins": "opposed", "J_meV": -14.7}, {"pair": "Mn–Ir", "distance_Å": 4.77, "neighbours": 2, "spins": "half opposed", "J_meV": 0.49}, {"pair": "Mn–Mn", "distance_Å": 5.0, "neighbours": 4, "spins": "opposed", "J_meV": -22.1}, {"pair": "Mn–Mn", "distance_Å": 5.04, "neighbours": 2, "spins": "parallel", "J_meV": -12.6}, {"pair": "Mn–Mn", "distance_Å": 8.64, "neighbours": 2, "spins": "parallel", "J_meV": 1.6}, {"pair": "Ir–Ir", "distance_Å": 5.0, "neighbours": 4, "spins": "opposed", "J_meV": 1.0}]}, "structure": {"cell": {"a": 5.038, "b": 8.64, "c": 4.813, "beta": 111.25}, "sites": [["Mn", "2a", 0, 0, 0], ["Ir", "2a", 0, 0.6665, 0], ["O", "4c", 0.1816, 0.835, 0.2403], ["O", "4c", 0.233, 0.6425, 0.774], ["O", "4c", 0.2281, 0.0243, 0.7741]], "relaxed_in": "r²SCAN+rVV10", "starting_structure": "a calculated one from the Open Quantum Materials Database"}, "ground_state": {"method": "r²SCAN+rVV10", "program": "dft", "energy_above_hull_meV_per_atom": 345, "magnetic_order": "antiferromagnetic"}, "notes_on_the_results": {"notes": ["In this calculation it is an insulator, with a gap of 0.25 eV. That is judged on a k-mesh, between whose points so narrow a gap may close. The moments on O1 (0.17 μB), O2 (0.21 μB) and O3 (0.13 μB) count as induced, and not as spins. Induced moments are by Hirshfeld's partitioning.", "All of one atom's couplings add up to: Mn +103, Ir +35.4 meV. In such a sum each counts as positive where it favours this order. The model fades them out between 7 and 14 Å, and each sum is of the faded ones, though the chief couplings are given whole. In the model, parallel spins lie 73 meV per spin above this order, with the structure held.", "Cooled in UppASD, the model ends in another collinear order, 0.56 meV per spin below this order. That gain is 1.6% of the cooled state's energy. In that state the Mn–Ir pairs at 4.77 Å that are opposed in this order have a mean cosine of +1.00, and the Ir–Ir pairs at 4.81 Å that are parallel in this order have a mean cosine of −1.00.", "In a classical Monte Carlo (UppASD) the cooled state orders at 132 K, against 318 K in mean field. Since that state isn't the collinear order that was calculated, neither of its temperatures is given as a value. In one direction its order has next to no stiffness, since its layers or chains are hardly coupled or since couplings cancel, and a lone layer or chain of such spins never quite orders. So the Monte Carlo's figure is only an estimate: the temperature at which the order spreads across the finite sample that was simulated, or across one of its layers. Whether and where the real crystal orders would depend on its anisotropy and on quantum fluctuations, which are left out.", "The response is on a k-mesh of 75 points, with a smearing of 0.05 eV.", "With the same couplings, quantum spins that all had one S would have mean-field and Curie–Weiss temperatures (S + 1)/S times as large as these classical ones. But the model's moments differ in size, and if the real spins do too, no such factor holds.", "For Cr, Mn, Fe and Ni, r²SCAN's couplings are usually too strong (judging by Alaei et al., arXiv:2504.15764). Classical spins order too low, which partly hides that in the temperature.", "The remaining notes are on the crystal's structure and ground state.", "The gap with spin–orbit coupling isn't given, since it didn't pass our checks.", "Against the structure on which the magnetic orders were first compared, the lowest one's relaxation strains the crystal by up to 1.1% and shifts atoms by up to 0.09 Å."]}, "run_times": {"this_property": ["r²SCAN single point (32 atoms, 48 k-points, spin-polarised, light settings): 15 s on 16 vCPUs (AMD EPYC).", "r²SCAN single point with exchange couplings (32 atoms, 75 k-points, spin-polarised): 25 min on 16 vCPUs (Intel Xeon).", "UppASD, classical Heisenberg Monte Carlo temperature scan with the model's ground state (8 spins and 916 couplings per cell, supercells of some thousands of spins): 6.5 min on 2 vCPUs (AMD EPYC).", "Together these used 7.1 vCPU-hours."]}}